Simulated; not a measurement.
{"formula": "ZnIn2SnP4", "space_group": "I-42m", "property": "surface energy and band edges", "of": {"face": "(1 0 1)", "termination": "half a plane of Zn, with P at 0.63 Å beneath it as cut"}, "method": {"name": "r²SCAN on a slab, with HSE06 for the band edges that are marked so", "program": "dft", "known_error": "In our tests on ten faces, ionisation energies were on average 0.4 eV off in HSE06 and 0.8 in r²SCAN, and up to 1.1 and 1.7 too low (MgO), and seven faces' affinities 0.3 and 0.4 eV off on average, and up to 0.9 and 1.2; the surface energy is untested."}, "notes": ["The band edges are the crystal's own, and leave out the face's states in the gap.", "The cut leaves half of one plane on each side, and a face that ends in a whole plane can have very different values.", "The cut breaks 5.3 In–P (2.55 Å) and 5.3 Zn–P (2.40 Å) bonds per nm², for the two new faces together.", "The slab is bare and stoichiometric. A learned potential (PET-OMat) chose its cut and starting positions, from which r²SCAN relaxed it, with its middle held. A reconstruction may have been missed.", "The values leave out spin–orbit coupling."], "caution": "Some of these results are doubtful; see the notes after them.", "structure": {"cell": {"a": 5.775, "c": 11.587}, "sites": [["Zn", "2a", 0, 0, 0], ["In", "4d", 0, 0.5, 0.25], ["Sn", "2b", 0, 0, 0.5], ["P", "8i", 0.2401, 0.2401, 0.1189]], "relaxed_in": "r²SCAN", "starting_structure": "a calculated one, made by putting other elements into a structure from the Materials Project or the Crystallography Open Database and relaxing it with the learned potential PET-OMat", "slab": {"atoms": 64, "thickness_A": 20.7, "surface_cell": {"a": 5.78, "b": 12.95, "gamma": 90.0}}}, "values": {"surface_energy_J_per_m2": 0.94, "ionisation_energy_eV": 5.31, "electron_affinity_eV": 4.24, "ionisation_energy_hse06_eV": 5.53, "electron_affinity_hse06_eV": 4.07, "gap_at_face_eV": 0.72, "filled_surface_states_above_valence_top_eV": 0.36, "tensile_surface_stress_averaged_over_directions_N_per_m": 0.1, "outer_atoms_move_out_from_slab_middle_A": {"Zn": -0.93}}, "ground_state": {"method": "r²SCAN", "program": "dft", "energy_above_hull_meV_per_atom": 8, "magnetic_order": "none"}, "notes_on_the_results": {"notes": ["Relaxing moves Zn atoms by up to 1.0 Å, so the values are of a face that has rearranged, and may no longer end as it was cut.", "The remaining notes are on the crystal's structure and ground state.", "At its size, the gap in r²SCAN is typically 20 to 40% too narrow, by our tests, and can be under half the real one."]}, "run_times": {"this_property": ["The learned potential PET-OMat, first guess at the structure, which DFT may not use (8 atoms): 11 s on 4 vCPUs (AMD EPYC).", "The learned potential PET-OMat, screening and relaxations of candidate slabs, 3 runs (at most 128 atoms): from 62 s (1 face) to 5.4 min (13 faces) on 16 vCPUs, summing to 7.5 min.", "r²SCAN single point, 12 runs: from 20 s (40 atoms, 9 k-points, cell with vacuum) to 2.2 min (64 atoms, 15 k-points, cell with vacuum) on 16 vCPUs (Intel Xeon), summing to 12 min.", "r²SCAN single point, 5 runs: from 22 s (16 atoms, 45 k-points) to 59 s (16 atoms, 90 k-points) on 4 vCPUs (Intel Xeon), summing to 3.0 min.", "r²SCAN single point, 2 runs: 11 s (8 atoms, 54 k-points) and 22 s (24 atoms, 9 k-points, cell with vacuum) on 4 vCPUs (Intel Xeon).", "r²SCAN relaxation in a fixed cell (24 atoms, 9 k-points, cell with vacuum, 4 steps): 39 s on 4 vCPUs (Intel Xeon 6975P-C).", "r²SCAN relaxation in a fixed cell, 5 runs (cell with vacuum): from 42 s (40 atoms, 9 k-points, 6 steps) to 2.0 min (64 atoms, 8 k-points, 6 steps) on 16 vCPUs (Intel Xeon), summing to 6.1 min.", "r²SCAN single point with band energies, 3 runs (cell with vacuum): from 58 s (40 atoms, 9 k-points, bands at 13 k-points) to 5.2 min (64 atoms, 15 k-points, bands at 22 k-points) on 16 vCPUs (Intel Xeon), summing to 8.9 min.", "r²SCAN single point with band energies, 2 runs (8 atoms, bands at 1 k-point): 7 s (32 k-points) and 9 s (75 k-points) on 4 vCPUs (Intel Xeon).", "HSE06 single point with band energies (8 atoms, 75 k-points, bands at 3 k-points): 16 s on 16 vCPUs (AMD EPYC).", "HSE06 single point, 3 runs (cell with vacuum): from 27 s (24 atoms, 4 k-points) to 6.1 min (48 atoms, 6 k-points) on 16 vCPUs (Intel Xeon), summing to 10 min.", "Together these used 12 vCPU-hours.", "These runs were for 4 cuts of its faces together."]}}